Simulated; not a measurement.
{"series": "Fe in the voids of amorphous mononitrides", "what_changes": "the metal", "about": "These values are gathered from the members' own records, and the series may have further members that aren't given here. A pair of members is compared in the methods that have both. The methods disagree on it if two put it in opposite orders, each by more than any stated margin, and it's otherwise too close to tell if one is within that margin. Signs are counted likewise. A percentage is null where the mean size is within the margin. Agreement between methods doesn't show that they're right.", "quantities": [{"quantity": "the mean solution energy of an extra atom that was put into a void, against its element, in eV", "methods_and_checks": ["Plane-wave PAW DFT, on paths that a learned potential proposed, in cells of 100 to 120 atoms that learned potentials quenched. The other methods are single points on them, and PBEsol's and RPBE's are scaled to their own volumes. This missed its check. It rests on three loose measurements of Cu's activation energy, with a mark of 25% on average. The last probably includes the energy of solution, and our mean top over the element is 58% under it. We found no value that we could use for amorphous Ta–N, Ta–Si–N, Ti–Si–N, W–N or a carbide. In 32 scored cases in metallic glasses the same barrier was on average 53% off, and too low in all. So these single hops' barriers and rates shouldn't be taken for those of long-range diffusion. No solution energy was checked. Sites differ, so in nitrides and carbides a case's mean solution energy has a standard error of about 0.24 eV (34% of its typical size), and its mean barrier one of 0.23 eV (18%). In other hosts those are 0.16 eV (26%) and 0.18 eV (16%)."]}, {"quantity": "the mean barrier of the lowest single hop that was found from where it came to rest, in eV", "methods_and_checks": ["Plane-wave PAW DFT, on paths that a learned potential proposed, in cells of 100 to 120 atoms that learned potentials quenched. The other methods are single points on them, and PBEsol's and RPBE's are scaled to their own volumes. This missed its check. It rests on three loose measurements of Cu's activation energy, with a mark of 25% on average. The last probably includes the energy of solution, and our mean top over the element is 58% under it. We found no value that we could use for amorphous Ta–N, Ta–Si–N, Ti–Si–N, W–N or a carbide. In 32 scored cases in metallic glasses the same barrier was on average 53% off, and too low in all. So these single hops' barriers and rates shouldn't be taken for those of long-range diffusion. No solution energy was checked. Sites differ, so in nitrides and carbides a case's mean solution energy has a standard error of about 0.24 eV (34% of its typical size), and its mean barrier one of 0.23 eV (18%). In other hosts those are 0.16 eV (26%) and 0.18 eV (16%)."]}, {"quantity": "the mean energy at that hop's top, against the guest's element, in eV", "methods_and_checks": ["Plane-wave PAW DFT, on paths that a learned potential proposed, in cells of 100 to 120 atoms that learned potentials quenched. The other methods are single points on them, and PBEsol's and RPBE's are scaled to their own volumes. This missed its check. It rests on three loose measurements of Cu's activation energy, with a mark of 25% on average. The last probably includes the energy of solution, and our mean top over the element is 58% under it. We found no value that we could use for amorphous Ta–N, Ta–Si–N, Ti–Si–N, W–N or a carbide. In 32 scored cases in metallic glasses the same barrier was on average 53% off, and too low in all. So these single hops' barriers and rates shouldn't be taken for those of long-range diffusion. No solution energy was checked. Sites differ, so in nitrides and carbides a case's mean solution energy has a standard error of about 0.24 eV (34% of its typical size), and its mean barrier one of 0.23 eV (18%). In other hosts those are 0.16 eV (26%) and 0.18 eV (16%)."]}]}